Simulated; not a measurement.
{"formula": "Ca3BiAs", "space_group": "Pmmn", "property": "Seebeck coefficient against doping and temperature", "of": {"carriers": "electrons"}, "method": {"name": "Boltzmann equation at a constant relaxation time, on r²SCAN's bands with spin–orbit coupling and without rVV10", "program": "The DFT code and BoltzTraP2 26.3.1", "known_error": "In our tests on 18 doped crystals with gaps under 1 eV in r²SCAN, it missed 76 measured coefficients by 24 μV/K in the median, and nine in ten by under 100. Our checks add no k-points between the lines that a note describes, so a value can occasionally be off by several times what they show, above all where many bands cross near an edge, as in a supercell."}, "notes": ["Each mass is that of one parabolic band with as many electrons and the same conductivity or Seebeck coefficient. Those are of the electrons alone, and count the undoped crystal's own among them.", "The values without an axis are for grains of all orientations side by side.", "While one sign of carrier conducts, the coefficient depends on how the relaxation time changes with energy, and not on its length. The second set of values has scattering in proportion to the density of states, which in doped crystals missed measurements by more, nearly always falling short, and sometimes had the wrong sign.", "The highest power factor is sought among the dopings of 10¹⁷ to 10²¹ per cm³ that give the coefficient the carriers' own sign, and leave the Fermi level within 0.5 eV of the gap.", "Doping only moves the Fermi level in the static crystal's bands, which is crude at 10²¹ per cm³. Phonon drag and polarons are left out, and whether the crystal can be so doped or so heated isn't calculated.", "The remaining notes are on the crystal's structure and ground state.", "Without spin–orbit coupling, the gap in r²SCAN+rVV10 of a compound of Pb, Bi or Po can be far wider than the real one, as it is in PbTe and Bi₂Te₃.", "With spin–orbit coupling a gap in r²SCAN+rVV10 is usually too narrow, so it needn't be nearer the real one than the gap without."], "caution": "Some of these results are doubtful; see the notes after them.", "structure": {"origin_choice": 2, "cell": {"a": 4.583, "b": 7.231, "c": 9.14}, "sites": [["Ca", "2a", 0.25, 0.25, 0.0728], ["Ca", "4e", 0.25, 0.0098, 0.6611], ["Bi", "2b", 0.25, 0.75, 0.1514], ["As", "2a", 0.25, 0.25, 0.3951]], "relaxed_in": "r²SCAN+rVV10", "starting_structure": "a calculated one from the Alexandria database"}, "values": {"net_doping_per_cm3": [1e+18, 1e+19, 1e+20, 1e+21], "seebeck_coefficient_microvolt_per_K": {"300 K": [-502, -318, -182, -59], "600 K": [-651, -460, -272, -105], "900 K": [-297, -491, -320, -137]}, "seebeck_coefficient_with_scattering_by_density_of_states_microvolt_per_K": {"300 K": [-371, -180, -38, -41], "600 K": [-511, -320, -147, -66], "900 K": [-157, -377, -220, -88]}, "seebeck_coefficient_by_axis_microvolt_per_K": {"a": {"300 K": [-475, -290, -162, -56], "600 K": [-630, -441, -257, -100], "900 K": [-204, -471, -310, -133]}, "b": {"300 K": [-464, -277, -140, -43], "600 K": [-584, -416, -233, -94], "900 K": [237, -364, -298, -141]}, "c": {"300 K": [-545, -359, -207, -62], "600 K": [-677, -480, -287, -109], "900 K": [-637, -523, -329, -139]}}, "conductivity_over_relaxation_time_1e18_per_ohm_m_s": {"300 K": [0.049, 0.47, 4.1, 32], "600 K": [0.038, 0.37, 3.6, 30], "900 K": [0.1, 0.34, 3.2, 28]}, "conductivity_over_relaxation_time_by_axis_1e18_per_ohm_m_s": {"a": {"300 K": [0.065, 0.62, 4.7, 31], "600 K": [0.041, 0.4, 3.7, 29], "900 K": [0.11, 0.34, 3.2, 26]}, "b": {"300 K": [0.021, 0.2, 1.4, 6.4], "600 K": [0.011, 0.11, 0.98, 6.1], "900 K": [0.062, 0.093, 0.77, 5.9]}, "c": {"300 K": [0.06, 0.61, 6.3, 58], "600 K": [0.06, 0.6, 6.0, 55], "900 K": [0.13, 0.57, 5.5, 51]}}, "undoped_seebeck_coefficient_microvolt_per_K": {"600 K": -139, "900 K": -160}, "undoped_seebeck_coefficient_with_scattering_by_density_of_states_microvolt_per_K": {"600 K": -84, "900 K": -30}, "undoped_seebeck_coefficient_by_axis_microvolt_per_K": {"a": {"600 K": -52, "900 K": -53}, "b": {"600 K": 502, "900 K": 342}, "c": {"600 K": -878, "900 K": -650}}, "undoped_conductivity_over_relaxation_time_1e18_per_ohm_m_s": {"600 K": 0.0043, "900 K": 0.092}, "undoped_conductivity_over_relaxation_time_by_axis_1e18_per_ohm_m_s": {"a": {"600 K": 0.0051, "900 K": 0.11}, "b": {"600 K": 0.0038, "900 K": 0.072}, "c": {"600 K": 0.0039, "900 K": 0.097}}, "undoped_carriers_of_each_sign_per_cm3": {"600 K": 6.4e+16, "900 K": 1.7e+18}, "fermi_level_above_the_conduction_band_bottom_eV": {"300 K": [-0.07, -0.01, 0.07, 0.21], "600 K": [-0.23, -0.11, 0.02, 0.19], "900 K": [-0.36, -0.24, -0.06, 0.17]}, "conductivity_mass_in_electron_masses": {"300 K": [0.58, 0.59, 0.68, 0.88], "600 K": [0.76, 0.76, 0.79, 0.94], "900 K": [0.88, 0.88, 0.89, 1.0]}, "seebeck_mass_in_electron_masses": {"300 K": [1.1, 1.2, 1.8, 2.0], "600 K": [1.8, 1.8, 1.9, 1.9], "900 K": [1.8, 1.8, 1.9, 1.8]}, "highest_power_factor_over_relaxation_time_1e10_W_per_m_K2_s": {"300 K": 17, "600 K": 38, "900 K": 54}, "doping_at_that_power_factor_per_cm3": {"300 K": 3e+20, "600 K": 5e+20, "900 K": 7e+20}, "seebeck_coefficient_at_that_power_factor_microvolt_per_K": {"300 K": -126, "600 K": -155, "900 K": -169}, "gap_of_these_bands_eV": 0.75}, "ground_state": {"method": "r²SCAN+rVV10", "program": "dft", "energy_above_hull_meV_per_atom": 0, "magnetic_order": "none"}, "notes_on_the_results": {"notes": ["The undoped crystal's own electrons and holes change the coefficient by 10 μV/K or more up to 10¹⁹ per cm³ at 900 K, and the second set's often at heavier doping and lower temperature too. Those values hang on the gap, and on giving electrons and holes the same relaxation time. r²SCAN usually makes a gap too narrow. HSE06 gives these bands a gap of 0.90 eV.", "The bands have a gap of 0.75 eV, against a gap of 0.99 eV without spin–orbit coupling.", "Within 0.3 eV of their bottom, the conduction bands have minima at Γ (one valley) and at the zone-boundary point k = (0.5, 0.5, 0.5) (one valley, shared by 2 bands, 0.08 eV higher). Here k is in the reciprocal axes of the conventional cell. Valleys with a barrier of under 15 meV between them count as one. Where two bands cross, the interpolation can make the crossing look like a valley.", "The sums count the calculated bands' states within 1.2 eV of the band edges, with BoltzTraP2's limit on the Fermi function's argument (fd._FD_XMAX) set to 60. For the second set, our script finds the mean squared velocity at each energy in bins of 0.005 meV, on up to eight randomly shifted k-meshes.", "BoltzTraP2 interpolated the bands from 918 k-points that symmetry leaves distinct, and misses further points near the edges by about 1 meV. The crystal's lattice planes lie up to 9.1 Å apart, so each k-point near a band edge was put on a line of 16 across the zone, at right angles to those planes. As a check, the sums were repeated with lines of half as many, and with a Fourier series that is smoother from one line to the next, each time with other random shifts. That changes the given tables of Seebeck coefficients and conductivities by 1% or less, with a coefficient's size taken as at least 86 μV/K and at most 500.", "The undoped values hang on the gap, and the coefficient above all on the assumption that electrons and holes have the same relaxation time. At 600 K they hold only for a perfect crystal, since a real one's defects can outnumber so few carriers. At 300 K so few carriers cross the gap that they aren't given."]}, "run_times": {"this_property": ["r²SCAN single point, 2 runs (10 atoms): 8 s (36 k-points) and 17 s (120 k-points) on 4 vCPUs (AMD EPYC).", "r²SCAN single point with band energies (10 atoms, 90 k-points, bands at 104 k-points): 16 s on 16 vCPUs (AMD EPYC).", "r²SCAN single point with band energies (10 atoms, 90 k-points, bands at 4 k-points): 14 s on 4 vCPUs (AMD EPYC).", "r²SCAN+SOC single point with band energies, 3 runs (10 atoms, 60 k-points): from 18 s (bands at 36 k-points) to 46 s (bands at 113 k-points) on 16 vCPUs (AMD EPYC), summing to 97 s.", "r²SCAN+SOC single point with band energies, 3 runs (10 atoms, 60 k-points, bands at 246 k-points): 2.3 to 3.1 min each on 16 vCPUs (Intel Xeon), summing to 7.8 min.", "BoltzTraP2, band interpolation and Boltzmann transport, 3 runs (10 atoms, 10 bands): from 12 s (487 irreducible k-points) to 17 s (918 irreducible k-points) on 4 vCPUs (AMD EPYC), summing to 45 s.", "BoltzTraP2, band interpolation and search for valleys (10 atoms, 10 bands, 186 irreducible k-points): 2 s on 4 vCPUs (AMD EPYC).", "Together these used 2.7 vCPU-hours."]}}